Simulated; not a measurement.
{"formula": "Ba4As2Te", "space_group": "I4_1/amd", "property": "band gap under pressure", "method": {"name": "r²SCAN+rVV10, from cells of slightly less and more volume with the shape and atoms relaxed, at 0 K", "program": "dft", "known_error": "In our tests of r²SCAN on nine mostly stiff crystals without moments, the gap's dE/d ln V was on average 1.0 eV from the measured one and its dE/dP 7 meV per GPa, though a soft crystal's error per GPa can be many times that."}, "notes": ["The slopes leave out spin–orbit coupling, which can change them.", "The remaining notes are on the crystal's structure and ground state.", "Without spin–orbit coupling, a narrow gap in r²SCAN+rVV10 of a compound of Sb, Te, Hg or Tl can be too wide as well as too narrow."], "structure": {"origin_choice": 2, "cell": {"a": 10.544, "c": 10.757}, "sites": [["Ba", "16h", 0, 0.067, 0.7124], ["As", "8c", 0, 0, 0], ["Te", "4b", 0, 0.25, 0.375]], "relaxed_in": "r²SCAN+rVV10", "starting_structure": "a calculated one from the Alexandria database"}, "values": {"gap_slope_with_pressure_meV_per_GPa": -54.9, "gap_slope_with_log_volume_eV": 1.14, "least_direct_gap_slope_with_log_volume_eV": 1.14, "hydrostatic_bulk_modulus_GPa": 20.8}, "ground_state": {"method": "r²SCAN+rVV10", "program": "dft", "energy_above_hull_meV_per_atom": 77, "band_gap_eV": 0.94, "band_gap_with_spin_orbit_eV": 0.94, "magnetic_order": "none"}, "notes_on_the_results": {"notes": ["With 2% less and more volume (steps of 0.02 in ln V), and the shape and atoms relaxed, the pressure changes by +0.44 and −0.39 GPa, which is a bulk modulus of 20.8 GPa. Each 1% of volume changes a by 0.19% and c by 0.63%.", "The r²SCAN+rVV10 gap changes by −25 meV when squeezed and by +21 meV when stretched, so dE/d ln V is 1.14 eV and dE/dP is −54.9 meV per GPa.", "The gap stays direct, so the least direct gap has nearly the same slope."]}, "run_times": {"this_property": ["r²SCAN+rVV10 relaxation in a fixed cell, 7 runs (14 atoms, 4×4×4 k-mesh): from 8 s (1 step) to 17 s (3 steps) on 16 vCPUs (AMD EPYC), summing to 87 s.", "r²SCAN+rVV10 single point with band energies, 3 runs (14 atoms, 45 k-points, bands at 9 k-points): 21 to 22 s each on 4 vCPUs (AMD EPYC), summing to 65 s.", "Together these used 28 vCPU-minutes."]}}